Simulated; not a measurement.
{"formula": "CsTiF5", "space_group": "Immm", "property": "effective masses", "method": {"name": "r²SCAN without spin–orbit coupling or phonons, as the bare bands' conductivity masses, averaged over each edge's carriers at 300 K", "program": "The DFT code and BoltzTraP2 26.3.1"}, "notes": ["A carrier's mass is the harmonic mean over directions.", "The distance to the next band is the least at one k-point, among the states within 0.1 eV of the edge.", "A density-of-states mass gives the effective density of states at 300 K, and can lie under the conductivity mass where a band isn't parabolic.", "Values are capped at 50 mₑ. A heavier mass is only rough, and the interpolation's noise can make it far too light.", "Coordinates of k are in the reciprocal axes of the conventional cell.", "The remaining notes are on the crystal's structure and ground state.", "The gap of a halide in r²SCAN is typically 25 to 35% too narrow, by our tests."], "caution": "Some of these results are doubtful; see the notes after them.", "values": {"electron_mass_mₑ": 5.2, "electron_masses_by_direction_mₑ": {"along a": 1.8, "along b": 32, "along c": "over 50"}, "electron_density_of_states_mass_mₑ": 11, "effective_density_of_conduction_states_at_300_K_per_cm3": 9.4e+20, "conduction_bottom_at": "zone-boundary point k = (0, 0, 1)", "distance_to_the_next_conduction_band_eV": 0.12, "hole_mass_mₑ": "over 50", "hole_masses_by_direction_mₑ": {"along c": "over 50", "along b": "over 50", "along a": "over 50"}, "hole_density_of_states_mass_mₑ": 39, "effective_density_of_valence_states_at_300_K_per_cm3": 6e+21, "valence_top_at": "Γ", "distance_to_the_next_valence_band_eV": 0.28}, "structure": {"cell": {"a": 3.948, "b": 8.164, "c": 9.528}, "sites": [["Cs", "2a", 0, 0, 0], ["Ti", "2c", 0.5, 0.5, 0], ["F", "2d", 0.5, 0, 0.5], ["F", "4h", 0, 0.2264, 0.5], ["F", "4i", 0, 0, 0.3082]], "relaxed_in": "r²SCAN", "starting_structure": "a calculated one from the Alexandria database"}, "ground_state": {"method": "r²SCAN", "program": "dft", "energy_above_hull_meV_per_atom": 72, "magnetic_order": "none"}, "notes_on_the_results": {"notes": ["The conduction band comes within 0.02 eV of its bottom at Γ too.", "Electrons, whose edge lies at the zone-boundary point k = (0, 0, 1): 1.83 mₑ along a, 31.6 along b and 46000 along c, with a harmonic mean of 5.18. Their band comes within 0.02 eV of that edge at Γ, where the gap counts as direct. Their density-of-states mass, with all bands and valleys, is 11.2 mₑ. At the edge's own wavevector, the next band lies 0.15 eV higher. Among the states within 0.1 eV of the edge, that vertical distance falls to about 0.12 eV.", "Holes, whose edge lies at Γ: 60 mₑ along c, 67 along b and 300 along a, with a harmonic mean of 86. Their density-of-states mass, with all bands and valleys, is 38.6 mₑ. At the edge's own wavevector, the next band lies 0.46 eV lower. Among the states within 0.1 eV of the edge, that vertical distance falls to about 0.28 eV.", "The remaining notes are on the crystal's structure and ground state.", "The crystal's relaxation began in space group Imm2 with 7 atoms in the primitive cell, and ended within 0.03 Å of the higher symmetry of space group Immm.", "The crystal lies 72 meV per atom above another structure of this formula, one built by analogy with a form of RbCrF₅, in space group Pmc2_1."], "on_the_method": {"known_error": "We have no test on bands as narrow as its electrons' and holes', whose masses depend strongly on the functional, and whose real carriers often hop as small polarons."}}, "run_times": {"this_property": ["r²SCAN single point with band energies, 3 runs (7 atoms, 72 k-points): from 6 s (bands at 2 k-points) to 36 s (bands at 201 k-points) on 4 vCPUs (Intel Xeon), summing to 57 s.", "r²SCAN single point with band energies, 2 runs (7 atoms, 72 k-points, bands at 320 k-points): 10 to 13 s each on 16 vCPUs (Intel Xeon).", "BoltzTraP2, band interpolation and Boltzmann transport (7 atoms, 7 bands, 237 irreducible k-points): 7 s on 4 vCPUs (AMD EPYC).", "Together these used 10 vCPU-minutes."]}}